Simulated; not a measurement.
{"formula": "V6MoRh5", "space_group": "P2/m", "property": "plasma frequency and Fermi velocity", "method": {"name": "r²SCAN", "program": "The DFT code and BoltzTraP2 26.3.1", "known_error": "In our tests on 28 metals, its plasma frequencies missed the measured ones by 13% in the median and were mostly too high, most of all in the magnets Fe and FeSn, at 1.7 and 2.6 times the measured."}, "notes": ["BoltzTraP2 interpolated the bands from 4186 irreducible k-points. The sums over the Fermi surface are at 300 K, without spin–orbit coupling. The plasma frequency is Drude's, unscreened. All electrons are taken to have one mean free path λ, which isn't calculated. Correlations that make electrons heavier are left out.", "These are the figures of the magnetic order that is given, and can change much with that order."], "caution": "The crystal's structure or ground state is in some doubt; see the notes after the results.", "structure": {"cell": {"a": 4.403, "b": 5.748, "c": 6.664, "beta": 102.99}, "sites": [["V", "2i", 0, 0.2458, 0], ["V", "4o", 0.3775, 0.2505, 0.6469], ["Mo", "1d", 0.5, 0, 0], ["Rh", "1e", 0.5, 0.5, 0], ["Rh", "2m", 0.1072, 0, 0.3203], ["Rh", "2n", 0.1061, 0.5, 0.3148]], "relaxed_in": "r²SCAN", "starting_structure": "a calculated one from the Alexandria database"}, "values": {"plasma_frequency_eV": 2.06, "rms_fermi_velocity_1e5_m_per_s": 1.78, "resistivity_times_mean_free_path_1e-16_ohm_m2": 23.6, "lowest_plasma_frequency_eV": 1.74, "highest_plasma_frequency_eV": 2.28, "resistivity_times_mean_free_path_along_best_axis_1e-16_ohm_m2": 19.7, "resistivity_times_mean_free_path_along_worst_axis_1e-16_ohm_m2": 30.8}, "ground_state": {"method": "r²SCAN", "program": "dft", "energy_above_hull_meV_per_atom": 77, "magnetic_order": "antiferromagnetic", "kind_of_order_is_decided_in_this_method": false}, "notes_on_the_results": {"notes": ["The plasma frequency is 2.28 eV along b, 2.12 at 6° from the normal to the bc plane and 1.74 at 6° from c, with a root mean square of 2.06. On their own k-mesh, these sums have 0.70 states per eV and atom at the Fermi level.", "The resistivity times λ is 19.7 × 10⁻¹⁶ Ω m² along b, 22.7 at 3° from the normal to the bc plane and 30.8 at 3° from c, with a harmonic mean of 23.6.", "The remaining notes are on the crystal's structure and ground state.", "The magnetic order is undecided, since the lowest states are too close to rank with confidence. DFT often gives a metal weak moments that the real one lacks, so this one's may not be real."]}, "run_times": {"this_property": ["r²SCAN single point with band energies, 33 runs (24 atoms, 264 k-points, spin-polarised): from 79 s (bands at 160 k-points) to 6.7 min (bands at 279 k-points) on 16 vCPUs, summing to 2.0 h.", "BoltzTraP2, band interpolation and Boltzmann transport, 4 runs (24 atoms, 32 bands): from 7 s (69 irreducible k-points) to 22 s (1,464 irreducible k-points) on 4 vCPUs (AMD EPYC), summing to 43 s.", "BoltzTraP2, band interpolation and Boltzmann transport (24 atoms, 32 bands, 4,186 irreducible k-points): 52 s on 32 vCPUs (Intel Xeon).", "Together these used 33 vCPU-hours."]}}